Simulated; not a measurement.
{"material": "amorphous Ge₅₀Ta₅₀ oxide", "nominal_atomic_percent": {"Ge": 15.38, "O": 69.23, "Ta": 15.38}, "how_its_cells_were_made": "The learned potential PET-MAD-S 1.6 cooled 6 melts of about 104 atoms (starting temperature 3900 to 4300 K) at 85 to 94 K/ps, with its pressure corrected to DFT's, to 45% of their starting temperature, and then to 300 K in a few ps. VASP, in r²SCAN+rVV10 without spin, then relaxed each glass's atoms and volume at 0 K. Springs kept the hot anions from pairing. So fast a quench leaves more disorder than a real glass has, and the composition may really crystallise or unmix.", "cell": "Number 6 of 6. One cell's values scatter about the glass's.", "atoms_in_the_cell": {"Ge": 16, "O": 72, "Ta": 16}, "structure": {"method": "A learned potential's quench, last relaxed in r²SCAN+rVV10 by our DFT code.", "cubic_cell_side_angstrom": 11.484, "positions_angstrom": {"Ge": [[10.71, 6.84, 8.08], [6.58, 1.46, 8.13], [8.68, 2.44, 1.6], [2.14, 10.16, 10.38], [11.45, 1.65, 7.11], [5.24, 7.15, 11.14], [8.69, 9.13, 8.43], [2.75, 2.68, 5.57], [2.38, 7.12, 9.62], [1.14, 6.71, 1.19], [2.62, 11.11, 1.84], [1.55, 4.5, 3.24], [4.41, 0.84, 10.03], [5.17, 4.25, 4.95], [4.34, 6.27, 7.35], [7.02, 10.43, 6.29]], "O": [[3.77, 8.0, 4.02], [0.71, 6.29, 8.92], [7.06, 0.16, 4.98], [9.31, 1.52, 5.11], [1.27, 5.46, 4.8], [11.17, 5.73, 0.92], [2.09, 10.48, 3.35], [7.6, 1.48, 9.51], [6.28, 10.03, 2.8], [7.49, 1.37, 0.99], [11.33, 9.65, 4.54], [6.25, 11.3, 7.59], [6.46, 5.96, 10.67], [11.04, 4.39, 7.97], [6.17, 7.33, 2.85], [10.31, 1.8, 1.92], [0.57, 10.86, 10.66], [5.88, 5.8, 7.98], [7.5, 7.87, 8.71], [2.34, 1.01, 5.67], [0.27, 0.84, 3.86], [6.13, 8.45, 0.32], [4.16, 7.54, 9.85], [9.54, 4.49, 5.6], [4.43, 5.65, 5.72], [7.89, 4.13, 8.67], [10.57, 7.01, 3.6], [9.15, 6.08, 10.28], [8.55, 9.77, 6.79], [10.85, 10.56, 1.81], [1.07, 2.3, 8.3], [8.01, 10.13, 0.72], [2.49, 3.2, 3.92], [5.74, 11.46, 10.77], [2.16, 6.09, 2.51], [1.76, 3.79, 1.56], [0.52, 8.25, 1.66], [2.83, 9.93, 0.53], [5.97, 9.12, 5.83], [8.63, 2.94, 3.31], [9.56, 0.63, 11.09], [8.67, 3.99, 0.78], [4.33, 6.53, 1.03], [2.98, 5.79, 8.41], [11.15, 6.88, 6.38], [2.02, 3.95, 10.12], [4.44, 10.91, 4.82], [8.46, 7.12, 1.33], [10.29, 8.44, 8.65], [1.58, 0.93, 1.26], [9.86, 2.12, 7.72], [3.59, 1.89, 11.16], [11.23, 4.12, 3.41], [8.29, 10.32, 9.58], [6.88, 4.04, 4.98], [4.54, 2.75, 5.56], [3.19, 11.2, 9.44], [6.21, 1.85, 3.47], [4.18, 0.35, 2.15], [2.05, 6.55, 11.24], [0.15, 2.7, 5.66], [8.87, 9.03, 3.05], [0.23, 2.17, 11.1], [4.76, 4.81, 3.32], [0.07, 0.0, 6.6], [3.93, 7.92, 7.03], [7.35, 2.34, 6.8], [4.96, 1.89, 8.71], [1.79, 8.75, 9.41], [2.45, 3.89, 6.81], [2.36, 9.77, 5.97], [9.15, 6.01, 7.79]], "Ta": [[7.51, 2.19, 4.82], [5.49, 0.07, 3.46], [10.72, 9.0, 2.94], [4.05, 9.07, 5.51], [9.27, 3.88, 7.42], [10.93, 5.77, 4.9], [4.51, 6.61, 2.86], [1.92, 2.69, 0.11], [7.36, 8.77, 1.79], [10.64, 2.27, 4.0], [7.45, 6.01, 9.03], [7.67, 0.1, 10.88], [9.34, 5.72, 0.55], [1.21, 11.01, 5.07], [11.15, 0.44, 0.47], [1.42, 4.22, 8.37]]}}, "density": {"method": "The volume that VASP's r²SCAN+rVV10 gave after the learned potential's quench.", "known_error": "It was 4% from the measured density (root mean square) in 45 oxide glasses and dense films.", "g_per_cm3": 5.71}, "thermal_conductivity": {"method": "Calculated by the harmonic theory of Allen and Feldman, in r²SCAN+rVV10 without spin, by our plane-wave PAW DFT code. That relaxed the cell's atoms again at its volume, to 0.003 eV/Å, and found its force constants by perturbation theory, at 500 eV and Γ. They were interpolated to 4×4×4 wavevectors, with the long-ranged forces of the Born charges. A mode's diffusivity sums its couplings to the others by the heat flux, and we gave that sum's delta function a Gaussian's standard deviation of 1.1 meV, which is four spacings of the lower half of the modes. The modes have Bose–Einstein statistics, and the structure is frozen at every temperature. Anharmonicity, the long free paths of sound waves, any electrons' heat and a film's interfaces are left out.", "known_error": "It usually reads low, and it failed its check on films. For about 55 bulk oxide glasses at room temperature, it gave a median 0.8 of the measured value, and 0.65 to 1.1 for eight in ten. About a quarter of those were measured as diffusivities, which we multiplied by our own heat capacities. For 19 oxide and nitride films the median was 0.8 too, but that range was 0.5 to 1.6, and it predicted the changes between one laboratory's films no better than assuming none. In–Zn and In–Ga–Zn oxides read 0.45 to 0.75, and no oxide of Hf or Zr could be checked. Other temperatures are nearly unchecked, and the cold values can be much lower still, as Si₃N₄'s was at 100 K.", "at_300_k_w_per_m_k": 0.576, "along_x_y_and_z_at_300_k_w_per_m_k": [0.596, 0.556, 0.577], "by_temperature_w_per_m_k": {"100 K": 0.336, "150 K": 0.432, "200 K": 0.495, "250 K": 0.541, "300 K": 0.576, "400 K": 0.624, "500 K": 0.652, "600 K": 0.67}}, "dielectric_response": {"method": "Perturbation theory in r²SCAN+rVV10 by our DFT code, on a shifted 2×2×2 mesh, with the ions' part from the harmonic modes at Γ. One soft mode can dominate that part in a cell.", "known_error": "These weren't themselves checked against measurements. In 356 oxide cells both constants were a median 2% above those of a method in VASP, whose static constant erred by about 25% against measured oxides. That one was 1.6 to 1.8 times too high for five of nine films with much La or Zr, and only 0.4 to 0.6 of the four highest measured constants, those of Nb₂O₅, SrTa₂O₆, LaLuO₃ and a bismuth borate.", "electronic_dielectric_constant": 3.45, "static_dielectric_constant": 10.4, "mean_born_charges_e": {"Ge": 3.73, "O": -2.09, "Ta": 5.68}}, "run_times": ["r²SCAN+rVV10 relaxation, perturbation theory with a field and Allen–Feldman sums in our DFT code (104 atoms): 704 s on 16 vCPUs (AMD EPYC)."]}